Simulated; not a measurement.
{"formula": "TiMnSn", "space_group": "P6_3/mmc", "property": "orbital make-up of the electronic states", "method": {"name": "r²SCAN, with Löwdin's projections of the states", "program": "our DFT code", "known_error": "In our tests on 61 crystals, our DFT code and VASP agreed within 0.05 eV on a centre and 1 point on a share nine times in ten, but another choice of orbitals often changes a share by 10 to 60% of itself, and typically moves a centre by 0.1 eV, or by 0.3 for an early metal's d and 0.7 for a metal's p."}, "notes": ["Our DFT code projects the states on free atoms' orbitals, made orthogonal by Löwdin's method, and our own script averages over energy, so counts and shares are approximate.", "A shell's centre is the mean energy of the middle 80% of its filled states, over all its element's atoms, and its marks are the means around their 10% and 90% points. Its count includes its share of the bonds, so a formally empty shell has one too.", "Energies are from the Fermi level, and states are counted down to −12 eV, or −17 for Ti 3d, Sn 5s and Sn 5p. A shell may have gaps between its marks, so its centre is a mean and needn't be a level. Weight in a distant band can pull a mark far out, and the centre too.", "Densities of states are of both spins, and are converged to about 5%, except beside narrow peaks and in dips. Those at the Fermi level are averaged over about 0.1 eV, so beside a steep edge they take in its tail.", "The rest of the states lies in shells that aren't named, such as most elements' outer s, or in no orbital, as between the atoms. Most metals' empty p shells aren't projected on, so their neighbours' counts and shares take in part of that weight.", "These states are calculated without spin–orbit coupling, which would split Sn 5p.", "The remaining notes are on the crystal's structure and ground state.", "r²SCAN can give a metal moments that are too large, or that the real one lacks, and can choose the wrong order.", "r²SCAN's large moments on Mn made several metals' volumes over 5% too large in our tests."], "structure": {"cell": {"a": 4.603, "c": 5.764}, "sites": [["Ti", "2a", 0, 0, 0], ["Mn", "2c", "1/3", "2/3", 0.25], ["Sn", "2d", "1/3", "2/3", 0.75]], "relaxed_in": "r²SCAN", "starting_structure": "a calculated one from the Alexandria database"}, "values": {"filled_shells": {"Ti 3d": {"electrons_per_atom": 3.0, "centre_eV": -1.69, "lower_mark_eV": -4.4, "upper_mark_eV": -0.4}, "Mn 3d": {"electrons_per_atom": 5.7, "centre_eV": -3.2, "lower_mark_eV": -4.4, "upper_mark_eV": -1.2}, "Sn 5s": {"electrons_per_atom": 1.4, "centre_eV": -8.53, "lower_mark_eV": -9.9, "upper_mark_eV": -4.8}, "Sn 5p": {"electrons_per_atom": 3.4, "centre_eV": -3.52, "lower_mark_eV": -5.7, "upper_mark_eV": -1.3}}, "states_at_the_fermi_level_per_eV_per_atom": 0.59, "mean_states_per_eV_per_atom_in_ranges_from_the_fermi_level": {"−1.5 to 0 eV": 0.64, "−0.3 to 0 eV": 0.55, "0 to 0.3 eV": 0.66, "0 to 1.5 eV": 1.0}, "shares_at_the_fermi_level_percent": {"Ti 3d": 49, "Mn 3d": 28, "Sn 5p": 13, "Sn 5s": 1, "the rest": 8}, "states_at_the_fermi_level_per_eV_per_atom_of_its_element": {"Ti 3d": 0.88, "Mn 3d": 0.5, "Sn 5s": 0.023, "Sn 5p": 0.23}}, "ground_state": {"method": "r²SCAN", "program": "our DFT code", "energy_above_hull_meV_per_atom": 0, "magnetic_order": "ferrimagnetic"}, "notes_on_the_results": {"notes": ["Within 1.5 eV of the Fermi level the density of states, per eV and atom and averaged over about 0.1 eV, is highest (1.81) at +1.35 eV. Within 1.5 eV of the Fermi level it is lowest (0.37) at −0.50 eV.", "The remaining notes are on the crystal's structure and ground state.", "The crystal's relaxation began in space group Pnma with 12 atoms in the primitive cell, and ended within 0.03 Å of the higher symmetry of space group P6_3/mmc."]}, "run_times": {"this_property": ["Our DFT code, r²SCAN single point with density of states (12 atoms, 240 k-points, 1,512-point k-mesh for the density of states, spin-polarised): 2.0 min on 16 vCPUs (Intel Xeon)."]}}